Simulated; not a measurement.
{"formula": "RhPdGa", "space_group": "I4mm", "property": "Bader charges", "method": {"name": "r²SCAN, with Bader's analysis of the density", "program": "our DFT code", "known_error": "In our tests on over 100 crystals, our DFT code's and VASP's mean charges of an element differed by 0.01 e in the median, and by about 0.3 e at most, in perchlorates, where our DFT code's match a calculation with all the electrons."}, "notes": ["A Bader charge is not an oxidation state: in a salt it's usually smaller, and in an alloy it also counts how the atoms share the space.", "Our own script averages the atoms' charges, and gives any maximum of the density on a bond between two like atoms of a non-metal or metalloid to those atoms.", "Electrons between the atoms, as in an electride, count as an atom's unless the density has a maximum there."], "structure": {"cell": {"a": 2.914, "c": 9.978}, "sites": [["Rh", "2a", 0, 0, 0], ["Pd", "2a", 0, 0, 0.305], ["Ga", "2a", 0, 0, 0.6456]], "relaxed_in": "r²SCAN", "starting_structure": "a calculated one from the Alexandria database"}, "values": {"mean_charges_e": {"Rh": -0.38, "Pd": -0.32, "Ga": 0.7}, "mean_basin_volumes_Å3": {"Rh": 15.9, "Pd": 15.9, "Ga": 10.6}}, "ground_state": {"method": "r²SCAN", "program": "our DFT code", "energy_above_hull_meV_per_atom": 83, "magnetic_order": "none"}, "run_times": {"this_property": ["Our DFT code, r²SCAN single point with Bader charges (3 atoms, 6,561 k-points): 27 s on 4 vCPUs (AMD EPYC)."]}}